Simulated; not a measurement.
{"formula": "Ca3PtZn", "space_group": "P2_1/c", "property": "plasma frequency and Fermi velocity", "method": {"name": "r²SCAN", "program": "The DFT code and BoltzTraP2 26.3.1", "known_error": "In our tests on 28 metals, its plasma frequencies missed the measured ones by 13% in the median and were mostly too high, most of all in the magnets Fe and FeSn, at 1.7 and 2.6 times the measured."}, "notes": ["BoltzTraP2 interpolated the bands from 2159 irreducible k-points. The sums over the Fermi surface are at 300 K, without spin–orbit coupling. The plasma frequency is Drude's, unscreened. All electrons are taken to have one mean free path λ, which isn't calculated. Correlations that make electrons heavier are left out."], "structure": {"cell": {"a": 6.707, "b": 7.76, "c": 10.273, "beta": 90.19}, "sites": [["Ca", "4e", 0.1778, 0.1425, 0.4124], ["Ca", "4e", 0.2182, 0.5301, 0.6065], ["Ca", "4e", 0.2882, 0.5223, 0.2199], ["Pt", "4e", 0.0513, 0.7211, 0.8512], ["Zn", "4e", 0.4103, 0.7017, 0.9304]], "relaxed_in": "r²SCAN", "starting_structure": "a calculated one from the Alexandria database"}, "values": {"plasma_frequency_eV": 2.68, "rms_fermi_velocity_1e5_m_per_s": 3.45, "resistivity_times_mean_free_path_1e-16_ohm_m2": 25.3, "lowest_plasma_frequency_eV": 2.35, "highest_plasma_frequency_eV": 3.0, "resistivity_times_mean_free_path_along_best_axis_1e-16_ohm_m2": 20.7, "resistivity_times_mean_free_path_along_worst_axis_1e-16_ohm_m2": 30.9}, "ground_state": {"method": "r²SCAN", "program": "dft", "energy_above_hull_meV_per_atom": 68, "magnetic_order": "none"}, "notes_on_the_results": {"notes": ["The plasma frequency is 3.00 eV at 14° from [101], 2.67 along b and 2.35 at 10° from [10−1], with a root mean square of 2.68. On their own k-mesh, these sums have 0.62 states per eV and atom at the Fermi level.", "The resistivity times λ is 20.7 × 10⁻¹⁶ Ω m² at 18° from [101], 26.3 along b and 30.9 at 6° from [10−1], with a harmonic mean of 25.3."]}, "run_times": {"this_property": ["r²SCAN single point with band energies, 10 runs (20 atoms, 90 k-points): from 36 s (bands at 123 k-points) to 3.5 min (bands at 826 k-points) on 16 vCPUs (Intel Xeon), summing to 15 min.", "BoltzTraP2, band interpolation and Boltzmann transport, 5 runs (20 atoms, 9 bands): from 3 s (45 irreducible k-points) to 20 s (2,159 irreducible k-points) on 4 vCPUs, summing to 34 s.", "Together these used 4.0 vCPU-hours."]}}